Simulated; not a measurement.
{"material": "amorphous Ga₂Zn₂O₅ on 4H-SiC", "family": "amorphous insulators on GaN and silicon carbide", "design": {"channel": "4H-SiC", "host": "Zn", "guest": "Ga", "share": 0.5, "nitrogen": 0}, "what": "one periodic stack of amorphous Ga₂Zn₂O₅ and 4H-SiC(0001), with two interfaces", "formula": "Ga28Zn28C120H24O82Si120", "method": "Quenched from the melt with the learned potential PET-MAD, and partly relaxed in r²SCAN with the channel's inner planes held. The barriers use this stack's line-up, HSE06 edges for the channel, and dielectric-dependent PBE0 edges for the vibrating glass. The channel is two mirrored halves, whose backs are capped with hydrogen and face each other across a gap.", "check_against_measurements": {"summary": "Barriers for holes were compared with 18 photoemission values from three groups, mostly of simple oxides on GaN. A change of insulator within one group's values was 0.63 eV off, against 1.03 eV for predicting no change, but among the metal oxides alone it was hardly better than predicting no change. Barriers for electrons failed the same check (1.6 eV off, no better than no change), and oxynitrides, the interface's own dipole and the other properties are unchecked.", "properties": {"barrier for holes": {"bar": "missed, with an error in a change of 0.63 eV, where 0.5 was allowed and predicting no change gives 1.03", "least_change_taken_as_resolved": "0.65 eV"}}, "failed": {"barrier for electrons": "an error in a change of 1.63 eV, against a bar of 0.50 and 1.60 for predicting no change"}}, "known_limit": "Against 12 measured cases on GaN and SiC, ten of this method's conduction edges were within about 0.8 eV, as often high as low. MgO's was about 3 eV too low, and that of an oxide of Al and Ti 1.5 eV too high. So a change in the barrier for electrons between insulators was no better than predicting none.", "caveats": ["By our own rule, a cell is partly crystallised if its cations' strongest Bragg peak is over half a perfect crystal's. Glassy ones have 0.15 to 0.4 of it, and some lie between.", "The hybrid's gaps of these glasses can miss those of real films by about 2 eV either way. Silica's is 9.9 eV against a measured 8.9 (Afanas'ev and Stesmans, 2000), and MgO's barriers on GaN are 2.3 eV for holes and 0.1 for electrons, against a measured 1.2 and 2.8 (Supardan and colleagues, 2019)."], "quench_ps": 14.4, "partly_crystallised": false, "strongest_bragg_peak_of_the_cations": 0.219, "barriers_ev": {"electrons": -1.643, "holes": 2.364}, "r2scan_gap_at_one_k_point_ev": 1.08, "largest_force_left_ev_angstrom": 0.074, "structure_from_learned_potential": {"lattice_angstrom": [[9.228, 5.328, 0.0], [-9.228, 5.328, 0.0], [0.0, 0.0, 47.846]], "sites_fractional": [["Si", 0.9994, 0.5001, 0.5732], ["Si", 0.1658, 0.8361, 0.5731], ["Si", 0.9974, 0.0005, 0.5721], ["Si", 0.1662, 0.3361, 0.5732], ["Si", 0.3309, 0.6676, 0.5734], ["Si", 0.3337, 0.1685, 0.573], ["Si", 0.4988, 0.5028, 0.5722], ["Si", 0.6643, 0.8342, 0.5725], ["Si", 0.4975, 0.9994, 0.5724], ["Si", 0.6667, 0.3368, 0.5723], ["Si", 0.8313, 0.6681, 0.5727], ["Si", 0.8309, 0.1662, 0.5717], ["C", 0.1656, 0.6682, 0.5602], ["C", 0.3328, 0.0019, 0.5595], ["C", 0.1663, 0.1686, 0.5601], ["C", 0.332, 0.5019, 0.5598], ["C", 0.4976, 0.8327, 0.5595], ["C", 0.4993, 0.3354, 0.5596], ["C", 0.6656, 0.6685, 0.5593], ["C", 0.831, 0.9996, 0.559], ["C", 0.6645, 0.1682, 0.5596], ["C", 0.8339, 0.5022, 0.5597], ["C", 0.9984, 0.8339, 0.5597], ["C", 0.9991, 0.3334, 0.5595], ["Si", 0.1665, 0.6669, 0.5205], ["Si", 0.3332, 0.0004, 0.5202], ["Si", 0.1667, 0.1671, 0.5204], ["Si", 0.3329, 0.5004, 0.5203], ["Si", 0.4993, 0.8329, 0.5202], ["Si", 0.4998, 0.3335, 0.5202], ["Si", 0.6664, 0.6671, 0.5201], ["Si", 0.8328, 0.9997, 0.5199], ["Si", 0.6662, 0.167, 0.5202], ["Si", 0.8336, 0.5005, 0.5203], ["Si", 0.9997, 0.8332, 0.5203], ["Si", 0.0, 0.3333, 0.5202], ["C", 0.1667, 0.5, 0.5071], ["C", 0.3333, 0.8333, 0.5071], ["C", 0.1667, 1.0, 0.5071], ["C", 0.3333, 0.3333, 0.5071], ["C", 0.5, 0.6667, 0.5071], ["C", 0.5, 0.1667, 0.5071], ["C", 0.6667, 0.5, 0.5071], ["C", 0.8333, 0.8333, 0.5071], ["C", 0.6667, 1.0, 0.5071], ["C", 0.8333, 0.3333, 0.5071], ["C", 0.0, 0.6667, 0.5071], ["C", 0.0, 0.1667, 0.5071], ["Si", 0.1667, 0.5, 0.4675], ["Si", 0.3333, 0.8333, 0.4675], ["Si", 0.1667, 1.0, 0.4675], ["Si", 0.3333, 0.3333, 0.4675], ["Si", 0.5, 0.6667, 0.4675], ["Si", 0.5, 0.1667, 0.4675], ["Si", 0.6667, 0.5, 0.4675], ["Si", 0.8333, 0.8333, 0.4675], ["Si", 0.6667, 1.0, 0.4675], ["Si", 0.8333, 0.3333, 0.4675], ["Si", 0.0, 0.6667, 0.4675], ["Si", 0.0, 0.1667, 0.4675], ["C", 0.1667, 0.6667, 0.4543], ["C", 0.3333, 0.0, 0.4543], ["C", 0.1667, 0.1667, 0.4543], ["C", 0.3333, 0.5, 0.4543], ["C", 0.5, 0.8333, 0.4543], ["C", 0.5, 0.3333, 0.4543], ["C", 0.6667, 0.6667, 0.4543], ["C", 0.8333, 0.0, 0.4543], ["C", 0.6667, 0.1667, 0.4543], ["C", 0.8333, 0.5, 0.4543], ["C", 0.0, 0.8333, 0.4543], ["C", 0.0, 0.3333, 0.4543], ["Si", 0.1667, 0.6667, 0.4149], ["Si", 0.3333, 0.0, 0.4149], ["Si", 0.1667, 0.1667, 0.4149], ["Si", 0.3333, 0.5, 0.4149], ["Si", 0.5, 0.8333, 0.4149], ["Si", 0.5, 0.3333, 0.4149], ["Si", 0.6667, 0.6667, 0.4149], ["Si", 0.8333, 0.0, 0.4149], ["Si", 0.6667, 0.1667, 0.4149], ["Si", 0.8333, 0.5, 0.4149], ["Si", 0.0, 0.8333, 0.4149], ["Si", 0.0, 0.3333, 0.4149], ["C", 1.0, 0.5, 0.4018], ["C", 0.1667, 0.8333, 0.4018], ["C", 0.0, 0.0, 0.4018], ["C", 0.1667, 0.3333, 0.4018], ["C", 0.3333, 0.6667, 0.4018], ["C", 0.3333, 0.1667, 0.4018], ["C", 0.5, 0.5, 0.4018], ["C", 0.6667, 0.8333, 0.4018], ["C", 0.5, 1.0, 0.4018], ["C", 0.6667, 0.3333, 0.4018], ["C", 0.8333, 0.6667, 0.4018], ["C", 0.8333, 0.1667, 0.4018], ["Si", 1.0, 0.5, 0.3623], ["Si", 0.1667, 0.8333, 0.3623], ["Si", 0.0, 0.0, 0.3623], ["Si", 0.1667, 0.3333, 0.3623], ["Si", 0.3333, 0.6667, 0.3623], ["Si", 0.3333, 0.1667, 0.3623], ["Si", 0.5, 0.5, 0.3623], ["Si", 0.6667, 0.8333, 0.3623], ["Si", 0.5, 1.0, 0.3623], ["Si", 0.6667, 0.3333, 0.3623], ["Si", 0.8333, 0.6667, 0.3623], ["Si", 0.8333, 0.1667, 0.3623], ["C", 0.1667, 0.6667, 0.3491], ["C", 0.3333, 0.0, 0.3491], ["C", 0.1667, 0.1667, 0.3491], ["C", 0.3333, 0.5, 0.3491], ["C", 0.5, 0.8333, 0.3491], ["C", 0.5, 0.3333, 0.3491], ["C", 0.6667, 0.6667, 0.3491], ["C", 0.8333, 0.0, 0.3491], ["C", 0.6667, 0.1667, 0.3491], ["C", 0.8333, 0.5, 0.3491], ["C", 0.0, 0.8333, 0.3491], ["C", 0.0, 0.3333, 0.3491], ["H", 0.1667, 0.6667, 0.3267], ["H", 0.3333, 0.0, 0.3267], ["H", 0.1667, 0.1667, 0.3267], ["H", 0.3333, 0.5, 0.3267], ["H", 0.5, 0.8333, 0.3267], ["H", 0.5, 0.3333, 0.3267], ["H", 0.6667, 0.6667, 0.3267], ["H", 0.8333, 0.0, 0.3267], ["H", 0.6667, 0.1667, 0.3267], ["H", 0.8333, 0.5, 0.3267], ["H", 0.0, 0.8333, 0.3267], ["H", 0.0, 0.3333, 0.3267], ["Si", 0.9968, 0.4962, 0.9994], ["Si", 0.1695, 0.8293, 0.9999], ["Si", 0.9994, 0.0006, 0.001], ["Si", 0.1674, 0.3369, 0.0001], ["Si", 0.3362, 0.6671, 0.0004], ["Si", 0.3284, 0.1617, 0.9978], ["Si", 0.5002, 0.4993, 0.0004], ["Si", 0.6696, 0.8353, 0.0005], ["Si", 0.4974, 0.9962, 0.9992], ["Si", 0.666, 0.3335, 0.9984], ["Si", 0.8364, 0.6673, 0.0001], ["Si", 0.8312, 0.1637, 0.0001], ["C", 0.1665, 0.6637, 0.0129], ["C", 0.3331, 0.9985, 0.0126], ["C", 0.1668, 0.1684, 0.0128], ["C", 0.3344, 0.5004, 0.0133], ["C", 0.5015, 0.834, 0.0136], ["C", 0.4967, 0.3293, 0.012], ["C", 0.668, 0.6672, 0.0133], ["C", 0.8343, 0.0001, 0.014], ["C", 0.6645, 0.1653, 0.0118], ["C", 0.8322, 0.4984, 0.0132], ["C", 0.0038, 0.8346, 0.0127], ["C", 0.9979, 0.3307, 0.0132], ["Si", 0.1665, 0.6662, 0.0524], ["Si", 0.3335, 0.0, 0.0522], ["Si", 0.1671, 0.1673, 0.0523], ["Si", 0.3336, 0.5001, 0.0527], ["Si", 0.5002, 0.8335, 0.0527], ["Si", 0.4991, 0.3322, 0.0519], ["Si", 0.6668, 0.6667, 0.0526], ["Si", 0.8336, 0.0002, 0.053], ["Si", 0.6661, 0.1667, 0.052], ["Si", 0.8328, 0.4994, 0.0523], ["Si", 0.0008, 0.8334, 0.0525], ["Si", 0.9994, 0.3327, 0.0525], ["C", 0.1667, 0.5, 0.0657], ["C", 0.3333, 0.8333, 0.0657], ["C", 0.1667, 1.0, 0.0657], ["C", 0.3333, 0.3333, 0.0657], ["C", 0.5, 0.6667, 0.0657], ["C", 0.5, 0.1667, 0.0657], ["C", 0.6667, 0.5, 0.0657], ["C", 0.8333, 0.8333, 0.0657], ["C", 0.6667, 1.0, 0.0657], ["C", 0.8333, 0.3333, 0.0657], ["C", 0.0, 0.6667, 0.0657], ["C", 0.0, 0.1667, 0.0657], ["Si", 0.1667, 0.5, 0.1052], ["Si", 0.3333, 0.8333, 0.1052], ["Si", 0.1667, 1.0, 0.1052], ["Si", 0.3333, 0.3333, 0.1052], ["Si", 0.5, 0.6667, 0.1052], ["Si", 0.5, 0.1667, 0.1052], ["Si", 0.6667, 0.5, 0.1052], ["Si", 0.8333, 0.8333, 0.1052], ["Si", 0.6667, 1.0, 0.1052], ["Si", 0.8333, 0.3333, 0.1052], ["Si", 0.0, 0.6667, 0.1052], ["Si", 0.0, 0.1667, 0.1052], ["C", 0.1667, 0.6667, 0.1184], ["C", 0.3333, 0.0, 0.1184], ["C", 0.1667, 0.1667, 0.1184], ["C", 0.3333, 0.5, 0.1184], ["C", 0.5, 0.8333, 0.1184], ["C", 0.5, 0.3333, 0.1184], ["C", 0.6667, 0.6667, 0.1184], ["C", 0.8333, 0.0, 0.1184], ["C", 0.6667, 0.1667, 0.1184], ["C", 0.8333, 0.5, 0.1184], ["C", 0.0, 0.8333, 0.1184], ["C", 0.0, 0.3333, 0.1184], ["Si", 0.1667, 0.6667, 0.1579], ["Si", 0.3333, 0.0, 0.1579], ["Si", 0.1667, 0.1667, 0.1579], ["Si", 0.3333, 0.5, 0.1579], ["Si", 0.5, 0.8333, 0.1579], ["Si", 0.5, 0.3333, 0.1579], ["Si", 0.6667, 0.6667, 0.1579], ["Si", 0.8333, 0.0, 0.1579], ["Si", 0.6667, 0.1667, 0.1579], ["Si", 0.8333, 0.5, 0.1579], ["Si", 0.0, 0.8333, 0.1579], ["Si", 0.0, 0.3333, 0.1579], ["C", 1.0, 0.5, 0.1709], ["C", 0.1667, 0.8333, 0.1709], ["C", 0.0, 0.0, 0.1709], ["C", 0.1667, 0.3333, 0.1709], ["C", 0.3333, 0.6667, 0.1709], ["C", 0.3333, 0.1667, 0.1709], ["C", 0.5, 0.5, 0.1709], ["C", 0.6667, 0.8333, 0.1709], ["C", 0.5, 1.0, 0.1709], ["C", 0.6667, 0.3333, 0.1709], ["C", 0.8333, 0.6667, 0.1709], ["C", 0.8333, 0.1667, 0.1709], ["Si", 1.0, 0.5, 0.2105], ["Si", 0.1667, 0.8333, 0.2105], ["Si", 0.0, 0.0, 0.2105], ["Si", 0.1667, 0.3333, 0.2105], ["Si", 0.3333, 0.6667, 0.2105], ["Si", 0.3333, 0.1667, 0.2105], ["Si", 0.5, 0.5, 0.2105], ["Si", 0.6667, 0.8333, 0.2105], ["Si", 0.5, 1.0, 0.2105], ["Si", 0.6667, 0.3333, 0.2105], ["Si", 0.8333, 0.6667, 0.2105], ["Si", 0.8333, 0.1667, 0.2105], ["C", 0.1667, 0.6667, 0.2237], ["C", 0.3333, 0.0, 0.2237], ["C", 0.1667, 0.1667, 0.2237], ["C", 0.3333, 0.5, 0.2237], ["C", 0.5, 0.8333, 0.2237], ["C", 0.5, 0.3333, 0.2237], ["C", 0.6667, 0.6667, 0.2237], ["C", 0.8333, 0.0, 0.2237], ["C", 0.6667, 0.1667, 0.2237], ["C", 0.8333, 0.5, 0.2237], ["C", 0.0, 0.8333, 0.2237], ["C", 0.0, 0.3333, 0.2237], ["H", 0.1667, 0.6667, 0.246], ["H", 0.3333, 0.0, 0.246], ["H", 0.1667, 0.1667, 0.246], ["H", 0.3333, 0.5, 0.246], ["H", 0.5, 0.8333, 0.246], ["H", 0.5, 0.3333, 0.246], ["H", 0.6667, 0.6667, 0.246], ["H", 0.8333, 0.0, 0.246], ["H", 0.6667, 0.1667, 0.246], ["H", 0.8333, 0.5, 0.246], ["H", 0.0, 0.8333, 0.246], ["H", 0.0, 0.3333, 0.246], ["O", 0.3436, 0.6692, 0.9664], ["Zn", 0.2275, 0.8784, 0.6933], ["Ga", 0.9563, 0.273, 0.7373], ["Ga", 0.988, 0.6743, 0.6628], ["O", 0.2859, 0.3075, 0.8596], ["Ga", 0.6655, 0.0042, 0.6282], ["Zn", 0.9448, 0.28, 0.7997], ["O", 0.4119, 0.9244, 0.7097], ["O", 0.864, 0.3936, 0.7382], ["Zn", 0.824, 0.3492, 0.6334], ["Zn", 0.1219, 0.7586, 0.7737], ["Zn", 0.2509, 0.5319, 0.7603], ["O", 0.6645, 0.4797, 0.7895], ["Ga", 0.6738, 0.2902, 0.726], ["O", 0.8353, 0.6331, 0.844], ["Zn", 0.8897, 0.867, 0.7916], ["Ga", 0.1751, 0.0444, 0.7442], ["O", 0.9768, 0.7403, 0.7976], ["O", 0.8237, 0.1461, 0.9657], ["O", 0.9847, 0.9529, 0.7559], ["O", 0.3587, 0.2209, 0.8076], ["O", 0.304, 0.5044, 0.6542], ["O", 0.2796, 0.2364, 0.7534], ["O", 0.3365, 0.9047, 0.9074], ["O", 0.074, 0.4123, 0.7092], ["O", 0.503, 0.5094, 0.6066], ["Zn", 0.8528, 0.7771, 0.9131], ["Zn", 0.1652, 0.0027, 0.6286], ["O", 0.9991, 0.8597, 0.6586], ["O", 0.9244, 0.4431, 0.8143], ["Ga", 0.6815, 0.9687, 0.7797], ["Zn", 0.0424, 0.8034, 0.8406], ["O", 0.1648, 0.3469, 0.9658], ["O", 0.5337, 0.5922, 0.8354], ["O", 0.8198, 0.0056, 0.6531], ["O", 0.4923, 0.9806, 0.9644], ["O", 0.1808, 0.832, 0.9649], ["Ga", 0.8739, 0.2464, 0.895], ["Ga", 0.1425, 0.5003, 0.6338], ["O", 0.6851, 0.7911, 0.7747], ["O", 0.738, 0.8078, 0.882], ["O", 0.5286, 0.8252, 0.9236], ["O", 0.3359, 0.1708, 0.6074], ["O", 0.6611, 0.8387, 0.6072], ["O", 0.3899, 0.6484, 0.8781], ["O", 0.1941, 0.6277, 0.9217], ["Ga", 0.7194, 0.7104, 0.8493], ["O", 0.9825, 0.3307, 0.6513], ["O", 0.128, 0.6923, 0.8538], ["O", 0.7017, 0.8136, 0.7145], ["O", 0.5963, 0.4076, 0.7165], ["O", 0.9992, 0.4916, 0.6071], ["Ga", 0.5652, 0.8072, 0.8866], ["O", 0.3879, 0.5519, 0.7256], ["O", 0.6775, 0.8501, 0.9664], ["O", 0.8088, 0.0886, 0.7505], ["O", 0.0354, 0.696, 0.7013], ["Ga", 0.5272, 0.025, 0.6783], ["Zn", 0.326, 0.3384, 0.6367], ["O", 0.0574, 0.9202, 0.9149], ["O", 0.3256, 0.6648, 0.6081], ["O", 0.8174, 0.6665, 0.607], ["O", 0.3521, 0.9944, 0.6586], ["Zn", 0.2442, 0.7101, 0.8851], ["O", 0.8389, 0.6673, 0.9664], ["O", 0.15, 0.6627, 0.6526], ["Zn", 0.6754, 0.8339, 0.6763], ["O", 0.9933, 0.9995, 0.6063], ["O", 0.7012, 0.112, 0.9119], ["O", 0.1713, 0.8484, 0.6069], ["O", 0.5101, 0.5049, 0.9662], ["Zn", 0.5658, 0.5962, 0.795], ["Zn", 0.5301, 0.061, 0.8885], ["Zn", 0.5243, 0.2771, 0.7852], ["Zn", 0.0048, 0.1666, 0.9481], ["O", 0.0784, 0.3353, 0.7673], ["O", 0.6651, 0.3434, 0.9644], ["Ga", 0.0303, 0.5529, 0.7225], ["Zn", 0.9982, 0.1734, 0.6292], ["Zn", 0.859, 0.1889, 0.6792], ["O", 0.6724, 0.6092, 0.9204], ["O", 0.9616, 0.1046, 0.7044], ["O", 0.1545, 0.1585, 0.652], ["O", 0.1683, 0.3448, 0.6076], ["Ga", 0.6626, 0.5103, 0.6277], ["O", 0.6883, 0.1636, 0.7013], ["O", 0.1425, 0.0009, 0.8516], ["O", 0.8078, 0.515, 0.6558], ["O", 0.9145, 0.1478, 0.8646], ["O", 0.5001, 0.8733, 0.7635], ["O", 0.5539, 0.1774, 0.7549], ["O", 0.0012, 0.0021, 0.9661], ["Ga", 0.0593, 0.0379, 0.681], ["O", 0.8046, 0.8783, 0.8268], ["O", 0.3648, 0.4835, 0.7841], ["Ga", 0.3539, 0.5077, 0.8531], ["Zn", 0.5427, 0.6725, 0.9441], ["O", 0.4989, 0.9924, 0.6066], ["Ga", 0.1121, 0.4636, 0.942], ["O", 0.3036, 0.138, 0.9639], ["Ga", 0.3256, 0.1657, 0.8444], ["O", 0.9934, 0.488, 0.9659], ["O", 0.0278, 0.2968, 0.9186], ["Ga", 0.1461, 0.9732, 0.9491], ["O", 0.1777, 0.0214, 0.7065], ["Ga", 0.3278, 0.8006, 0.9408], ["Ga", 0.0133, 0.4946, 0.8503], ["O", 0.2586, 0.9483, 0.7607], ["Ga", 0.8323, 0.5481, 0.8094], ["O", 0.8841, 0.3983, 0.8774], ["Ga", 0.4331, 0.9811, 0.7464], ["O", 0.1546, 0.4389, 0.8442], ["Zn", 0.8378, 0.8369, 0.631], ["O", 0.6528, 0.6611, 0.6547], ["O", 0.5927, 0.9515, 0.8615], ["O", 0.6553, 0.1549, 0.6486], ["Ga", 0.681, 0.508, 0.95], ["O", 0.7534, 0.0992, 0.8081], ["Zn", 0.4906, 0.1776, 0.6336], ["Zn", 0.3158, 0.8306, 0.6318], ["O", 0.1637, 0.6434, 0.7507], ["Zn", 0.6361, 0.4975, 0.681], ["Zn", 0.22, 0.978, 0.8884], ["Zn", 0.4832, 0.6619, 0.6332], ["Ga", 0.095, 0.2379, 0.8489], ["Ga", 0.7627, 0.0141, 0.8422], ["O", 0.0716, 0.1901, 0.8113], ["O", 0.5117, 0.3615, 0.651], ["Zn", 0.2639, 0.4949, 0.6926], ["Ga", 0.2357, 0.2847, 0.789], ["O", 0.4165, 0.1306, 0.8721], ["O", 0.8231, 0.1567, 0.6058], ["Zn", 0.432, 0.3999, 0.7344], ["Zn", 0.5409, 0.7375, 0.7406], ["Ga", 0.6577, 0.0023, 0.9452], ["O", 0.528, 0.8654, 0.6569], ["O", 0.6695, 0.35, 0.6068], ["Ga", 0.855, 0.963, 0.7317]]}, "structure_after_r2scan": {"lattice_angstrom": [[9.228, 5.328, 0.0], [-9.228, 5.328, 0.0], [0.0, 0.0, 47.846]], "sites_fractional": [["Si", 0.9993, 0.4987, 0.5732], ["Si", 0.1657, 0.8344, 0.5731], ["Si", 0.9971, 0.9991, 0.572], ["Si", 0.1659, 0.3344, 0.573], ["Si", 0.3308, 0.666, 0.5733], ["Si", 0.3337, 0.1671, 0.5728], ["Si", 0.4986, 0.5011, 0.5722], ["Si", 0.6642, 0.8328, 0.5723], ["Si", 0.4977, 0.9981, 0.5723], ["Si", 0.6666, 0.3351, 0.5721], ["Si", 0.8312, 0.6665, 0.5726], ["Si", 0.8309, 0.1651, 0.5717], ["C", 0.1654, 0.6668, 0.5603], ["C", 0.3327, 0.0004, 0.5596], ["C", 0.1661, 0.1671, 0.5602], ["C", 0.3319, 0.5005, 0.5599], ["C", 0.4976, 0.8316, 0.5597], ["C", 0.4994, 0.3343, 0.5597], ["C", 0.6654, 0.6672, 0.5594], ["C", 0.831, 0.9987, 0.5591], ["C", 0.6646, 0.1669, 0.5597], ["C", 0.8338, 0.5009, 0.5598], ["C", 0.9984, 0.8327, 0.5599], ["C", 0.9989, 0.3323, 0.5596], ["Si", 0.1665, 0.6667, 0.5205], ["Si", 0.3333, 0.0001, 0.5202], ["Si", 0.1666, 0.1668, 0.5204], ["Si", 0.333, 0.5002, 0.5203], ["Si", 0.4992, 0.8326, 0.5202], ["Si", 0.4997, 0.3333, 0.5202], ["Si", 0.6664, 0.6669, 0.5201], ["Si", 0.8328, 0.9995, 0.5199], ["Si", 0.6661, 0.1668, 0.5201], ["Si", 0.8337, 0.5003, 0.5203], ["Si", 0.9996, 0.8329, 0.5203], ["Si", 0.9999, 0.3331, 0.5202], ["C", 0.1667, 0.5, 0.5071], ["C", 0.3333, 0.8333, 0.5071], ["C", 0.1667, 1.0, 0.5071], ["C", 0.3333, 0.3333, 0.5071], ["C", 0.5, 0.6667, 0.5071], ["C", 0.5, 0.1667, 0.5071], ["C", 0.6667, 0.5, 0.5071], ["C", 0.8333, 0.8333, 0.5071], ["C", 0.6667, 1.0, 0.5071], ["C", 0.8333, 0.3333, 0.5071], ["C", 0.0, 0.6667, 0.5071], ["C", 0.0, 0.1667, 0.5071], ["Si", 0.1667, 0.5, 0.4675], ["Si", 0.3333, 0.8333, 0.4675], ["Si", 0.1667, 1.0, 0.4675], ["Si", 0.3333, 0.3333, 0.4675], ["Si", 0.5, 0.6667, 0.4675], ["Si", 0.5, 0.1667, 0.4675], ["Si", 0.6667, 0.5, 0.4675], ["Si", 0.8333, 0.8333, 0.4675], ["Si", 0.6667, 1.0, 0.4675], ["Si", 0.8333, 0.3333, 0.4675], ["Si", 0.0, 0.6667, 0.4675], ["Si", 0.0, 0.1667, 0.4675], ["C", 0.1667, 0.6667, 0.4543], ["C", 0.3333, 0.0, 0.4543], ["C", 0.1667, 0.1667, 0.4543], ["C", 0.3333, 0.5, 0.4543], ["C", 0.5, 0.8333, 0.4543], ["C", 0.5, 0.3333, 0.4543], ["C", 0.6667, 0.6667, 0.4543], ["C", 0.8333, 0.0, 0.4543], ["C", 0.6667, 0.1667, 0.4543], ["C", 0.8333, 0.5, 0.4543], ["C", 0.0, 0.8333, 0.4543], ["C", 0.0, 0.3333, 0.4543], ["Si", 0.1667, 0.6667, 0.4149], ["Si", 0.3333, 0.0, 0.4149], ["Si", 0.1667, 0.1667, 0.4149], ["Si", 0.3333, 0.5, 0.4149], ["Si", 0.5, 0.8333, 0.4149], ["Si", 0.5, 0.3333, 0.4149], ["Si", 0.6667, 0.6667, 0.4149], ["Si", 0.8333, 0.0, 0.4149], ["Si", 0.6667, 0.1667, 0.4149], ["Si", 0.8333, 0.5, 0.4149], ["Si", 0.0, 0.8333, 0.4149], ["Si", 0.0, 0.3333, 0.4149], ["C", 1.0, 0.5, 0.4018], ["C", 0.1667, 0.8333, 0.4018], ["C", 0.0, 0.0, 0.4018], ["C", 0.1667, 0.3333, 0.4018], ["C", 0.3333, 0.6667, 0.4018], ["C", 0.3333, 0.1667, 0.4018], ["C", 0.5, 0.5, 0.4018], ["C", 0.6667, 0.8333, 0.4018], ["C", 0.5, 1.0, 0.4018], ["C", 0.6667, 0.3333, 0.4018], ["C", 0.8333, 0.6667, 0.4018], ["C", 0.8333, 0.1667, 0.4018], ["Si", 1.0, 0.5, 0.3623], ["Si", 0.1667, 0.8333, 0.3623], ["Si", 0.0, 0.0, 0.3623], ["Si", 0.1667, 0.3333, 0.3623], ["Si", 0.3333, 0.6667, 0.3623], ["Si", 0.3333, 0.1667, 0.3623], ["Si", 0.5, 0.5, 0.3623], ["Si", 0.6667, 0.8333, 0.3623], ["Si", 0.5, 1.0, 0.3623], ["Si", 0.6667, 0.3333, 0.3623], ["Si", 0.8333, 0.6667, 0.3623], ["Si", 0.8333, 0.1667, 0.3623], ["C", 0.1667, 0.6667, 0.3491], ["C", 0.3333, 0.0, 0.3491], ["C", 0.1667, 0.1667, 0.3491], ["C", 0.3333, 0.5, 0.3491], ["C", 0.5, 0.8333, 0.3491], ["C", 0.5, 0.3333, 0.3491], ["C", 0.6667, 0.6667, 0.3491], ["C", 0.8333, 0.0, 0.3491], ["C", 0.6667, 0.1667, 0.3491], ["C", 0.8333, 0.5, 0.3491], ["C", 0.0, 0.8333, 0.3491], ["C", 0.0, 0.3333, 0.3491], ["H", 0.1667, 0.6667, 0.3267], ["H", 0.3333, 0.0, 0.3267], ["H", 0.1667, 0.1667, 0.3267], ["H", 0.3333, 0.5, 0.3267], ["H", 0.5, 0.8333, 0.3267], ["H", 0.5, 0.3333, 0.3267], ["H", 0.6667, 0.6667, 0.3267], ["H", 0.8333, 0.0, 0.3267], ["H", 0.6667, 0.1667, 0.3267], ["H", 0.8333, 0.5, 0.3267], ["H", 0.0, 0.8333, 0.3267], ["H", 0.0, 0.3333, 0.3267], ["Si", 0.998, 0.4967, 0.9996], ["Si", 0.1703, 0.8298, 0.0004], ["Si", 0.9999, 0.0005, 0.0013], ["Si", 0.1682, 0.3368, 0.0005], ["Si", 0.3372, 0.6671, 0.0008], ["Si", 0.3299, 0.1627, 0.9983], ["Si", 0.5011, 0.4993, 0.0006], ["Si", 0.6704, 0.8353, 0.0011], ["Si", 0.4985, 0.9964, 0.9995], ["Si", 0.6669, 0.3339, 0.9987], ["Si", 0.8367, 0.6672, 0.0002], ["Si", 0.8321, 0.1642, 0.0004], ["C", 0.1674, 0.6639, 0.013], ["C", 0.3343, 0.9989, 0.0127], ["C", 0.1674, 0.1682, 0.0129], ["C", 0.3354, 0.5005, 0.0134], ["C", 0.5021, 0.8339, 0.0137], ["C", 0.4978, 0.3299, 0.0122], ["C", 0.6686, 0.6671, 0.0134], ["C", 0.8352, 0.0005, 0.0141], ["C", 0.6653, 0.1656, 0.0119], ["C", 0.8334, 0.4989, 0.0132], ["C", 0.0041, 0.8343, 0.0127], ["C", 0.9988, 0.3312, 0.0133], ["Si", 0.1666, 0.6662, 0.0525], ["Si", 0.3339, 0.0, 0.0523], ["Si", 0.1671, 0.1673, 0.0524], ["Si", 0.3338, 0.5, 0.0527], ["Si", 0.5002, 0.8335, 0.0528], ["Si", 0.4992, 0.3322, 0.052], ["Si", 0.6669, 0.6666, 0.0526], ["Si", 0.8339, 0.0003, 0.0531], ["Si", 0.6662, 0.1666, 0.0521], ["Si", 0.8331, 0.4994, 0.0523], ["Si", 0.0008, 0.8333, 0.0525], ["Si", 0.9993, 0.3326, 0.0525], ["C", 0.1667, 0.5, 0.0657], ["C", 0.3333, 0.8333, 0.0657], ["C", 0.1667, 1.0, 0.0657], ["C", 0.3333, 0.3333, 0.0657], ["C", 0.5, 0.6667, 0.0657], ["C", 0.5, 0.1667, 0.0657], ["C", 0.6667, 0.5, 0.0657], ["C", 0.8333, 0.8333, 0.0657], ["C", 0.6667, 1.0, 0.0657], ["C", 0.8333, 0.3333, 0.0657], ["C", 0.0, 0.6667, 0.0657], ["C", 0.0, 0.1667, 0.0657], ["Si", 0.1667, 0.5, 0.1052], ["Si", 0.3333, 0.8333, 0.1052], ["Si", 0.1667, 1.0, 0.1052], ["Si", 0.3333, 0.3333, 0.1052], ["Si", 0.5, 0.6667, 0.1052], ["Si", 0.5, 0.1667, 0.1052], ["Si", 0.6667, 0.5, 0.1052], ["Si", 0.8333, 0.8333, 0.1052], ["Si", 0.6667, 1.0, 0.1052], ["Si", 0.8333, 0.3333, 0.1052], ["Si", 0.0, 0.6667, 0.1052], ["Si", 0.0, 0.1667, 0.1052], ["C", 0.1667, 0.6667, 0.1184], ["C", 0.3333, 0.0, 0.1184], ["C", 0.1667, 0.1667, 0.1184], ["C", 0.3333, 0.5, 0.1184], ["C", 0.5, 0.8333, 0.1184], ["C", 0.5, 0.3333, 0.1184], ["C", 0.6667, 0.6667, 0.1184], ["C", 0.8333, 0.0, 0.1184], ["C", 0.6667, 0.1667, 0.1184], ["C", 0.8333, 0.5, 0.1184], ["C", 0.0, 0.8333, 0.1184], ["C", 0.0, 0.3333, 0.1184], ["Si", 0.1667, 0.6667, 0.1579], ["Si", 0.3333, 0.0, 0.1579], ["Si", 0.1667, 0.1667, 0.1579], ["Si", 0.3333, 0.5, 0.1579], ["Si", 0.5, 0.8333, 0.1579], ["Si", 0.5, 0.3333, 0.1579], ["Si", 0.6667, 0.6667, 0.1579], ["Si", 0.8333, 0.0, 0.1579], ["Si", 0.6667, 0.1667, 0.1579], ["Si", 0.8333, 0.5, 0.1579], ["Si", 0.0, 0.8333, 0.1579], ["Si", 0.0, 0.3333, 0.1579], ["C", 1.0, 0.5, 0.1709], ["C", 0.1667, 0.8333, 0.1709], ["C", 0.0, 0.0, 0.1709], ["C", 0.1667, 0.3333, 0.1709], ["C", 0.3333, 0.6667, 0.1709], ["C", 0.3333, 0.1667, 0.1709], ["C", 0.5, 0.5, 0.1709], ["C", 0.6667, 0.8333, 0.1709], ["C", 0.5, 1.0, 0.1709], ["C", 0.6667, 0.3333, 0.1709], ["C", 0.8333, 0.6667, 0.1709], ["C", 0.8333, 0.1667, 0.1709], ["Si", 1.0, 0.5, 0.2105], ["Si", 0.1667, 0.8333, 0.2105], ["Si", 0.0, 0.0, 0.2105], ["Si", 0.1667, 0.3333, 0.2105], ["Si", 0.3333, 0.6667, 0.2105], ["Si", 0.3333, 0.1667, 0.2105], ["Si", 0.5, 0.5, 0.2105], ["Si", 0.6667, 0.8333, 0.2105], ["Si", 0.5, 1.0, 0.2105], ["Si", 0.6667, 0.3333, 0.2105], ["Si", 0.8333, 0.6667, 0.2105], ["Si", 0.8333, 0.1667, 0.2105], ["C", 0.1667, 0.6667, 0.2237], ["C", 0.3333, 0.0, 0.2237], ["C", 0.1667, 0.1667, 0.2237], ["C", 0.3333, 0.5, 0.2237], ["C", 0.5, 0.8333, 0.2237], ["C", 0.5, 0.3333, 0.2237], ["C", 0.6667, 0.6667, 0.2237], ["C", 0.8333, 0.0, 0.2237], ["C", 0.6667, 0.1667, 0.2237], ["C", 0.8333, 0.5, 0.2237], ["C", 0.0, 0.8333, 0.2237], ["C", 0.0, 0.3333, 0.2237], ["H", 0.1667, 0.6667, 0.246], ["H", 0.3333, 0.0, 0.246], ["H", 0.1667, 0.1667, 0.246], ["H", 0.3333, 0.5, 0.246], ["H", 0.5, 0.8333, 0.246], ["H", 0.5, 0.3333, 0.246], ["H", 0.6667, 0.6667, 0.246], ["H", 0.8333, 0.0, 0.246], ["H", 0.6667, 0.1667, 0.246], ["H", 0.8333, 0.5, 0.246], ["H", 0.0, 0.8333, 0.246], ["H", 0.0, 0.3333, 0.246], ["O", 0.3459, 0.6693, 0.9665], ["Zn", 0.2305, 0.8698, 0.6925], ["Ga", 0.9518, 0.2683, 0.7384], ["Ga", 0.9888, 0.6685, 0.6623], ["O", 0.2959, 0.3018, 0.8604], ["Ga", 0.6654, 0.0004, 0.6279], ["Zn", 0.9522, 0.2738, 0.8008], ["O", 0.415, 0.9193, 0.7098], ["O", 0.863, 0.3896, 0.7385], ["Zn", 0.8256, 0.3424, 0.6324], ["Zn", 0.1256, 0.7506, 0.773], ["Zn", 0.2496, 0.5191, 0.7599], ["O", 0.672, 0.4747, 0.7909], ["Ga", 0.6743, 0.284, 0.7254], ["O", 0.8472, 0.6276, 0.8446], ["Zn", 0.8889, 0.851, 0.7907], ["Ga", 0.1762, 0.0359, 0.744], ["O", 0.9833, 0.7326, 0.7976], ["O", 0.8249, 0.1465, 0.9658], ["O", 0.9847, 0.9418, 0.7552], ["O", 0.3689, 0.2165, 0.8082], ["O", 0.305, 0.4993, 0.6541], ["O", 0.2803, 0.2277, 0.7539], ["O", 0.3442, 0.9012, 0.9075], ["O", 0.0714, 0.4011, 0.7096], ["O", 0.5024, 0.5057, 0.6068], ["Zn", 0.8614, 0.7752, 0.915], ["Zn", 0.1632, 0.9996, 0.6273], ["O", 0.9992, 0.8535, 0.6584], ["O", 0.9356, 0.4389, 0.815], ["Ga", 0.6859, 0.9614, 0.7795], ["Zn", 0.0525, 0.7993, 0.8407], ["O", 0.1662, 0.3465, 0.9661], ["O", 0.5442, 0.5855, 0.8366], ["O", 0.8187, 0.0016, 0.6527], ["O", 0.4934, 0.9792, 0.9645], ["O", 0.1826, 0.8329, 0.9651], ["Ga", 0.8789, 0.243, 0.8952], ["Ga", 0.1447, 0.4968, 0.633], ["O", 0.6848, 0.7816, 0.7752], ["O", 0.754, 0.8082, 0.8821], ["O", 0.5396, 0.8261, 0.9234], ["O", 0.3363, 0.1685, 0.6074], ["O", 0.6611, 0.8359, 0.6072], ["O", 0.4036, 0.6438, 0.8796], ["O", 0.1965, 0.627, 0.922], ["Ga", 0.7308, 0.704, 0.8503], ["O", 0.9849, 0.3279, 0.6515], ["O", 0.1405, 0.6904, 0.8543], ["O", 0.7002, 0.8073, 0.7145], ["O", 0.5945, 0.3991, 0.7163], ["O", 0.9991, 0.4894, 0.6073], ["Ga", 0.5802, 0.8042, 0.8874], ["O", 0.3852, 0.5428, 0.7255], ["O", 0.679, 0.8496, 0.967], ["O", 0.8116, 0.0798, 0.7502], ["O", 0.0369, 0.6893, 0.701], ["Ga", 0.529, 0.0192, 0.6781], ["Zn", 0.3272, 0.3334, 0.6355], ["O", 0.0651, 0.9187, 0.9156], ["O", 0.3256, 0.6617, 0.6083], ["O", 0.8176, 0.6631, 0.6071], ["O", 0.3542, 0.9885, 0.6588], ["Zn", 0.2588, 0.7075, 0.8857], ["O", 0.8386, 0.6665, 0.9664], ["O", 0.1526, 0.6585, 0.6529], ["Zn", 0.678, 0.8284, 0.676], ["O", 0.9922, 0.997, 0.6064], ["O", 0.7075, 0.1108, 0.9121], ["O", 0.1702, 0.844, 0.6071], ["O", 0.5115, 0.5044, 0.9662], ["Zn", 0.5696, 0.59, 0.796], ["Zn", 0.5372, 0.0535, 0.8886], ["Zn", 0.5339, 0.2739, 0.7853], ["Zn", 0.0063, 0.1678, 0.9489], ["O", 0.0767, 0.3286, 0.7676], ["O", 0.6653, 0.3425, 0.9646], ["Ga", 0.0309, 0.5456, 0.722], ["Zn", 0.9992, 0.1701, 0.629], ["Zn", 0.8634, 0.1828, 0.679], ["O", 0.6784, 0.6078, 0.9201], ["O", 0.9636, 0.0931, 0.7034], ["O", 0.1564, 0.1541, 0.6518], ["O", 0.1678, 0.3414, 0.6077], ["Ga", 0.6628, 0.505, 0.6273], ["O", 0.6917, 0.1569, 0.7016], ["O", 0.1533, 0.9952, 0.852], ["O", 0.8084, 0.5095, 0.6559], ["O", 0.9233, 0.1434, 0.8649], ["O", 0.5037, 0.8689, 0.7636], ["O", 0.558, 0.1722, 0.7549], ["O", 0.0024, 0.0017, 0.9662], ["Ga", 0.0654, 0.0306, 0.6805], ["O", 0.8149, 0.8694, 0.8269], ["O", 0.3699, 0.4772, 0.784], ["Ga", 0.3659, 0.5021, 0.8549], ["Zn", 0.5415, 0.6724, 0.9453], ["O", 0.4991, 0.9908, 0.6067], ["Ga", 0.1155, 0.4636, 0.9426], ["O", 0.3067, 0.1403, 0.9643], ["Ga", 0.3351, 0.1605, 0.8451], ["O", 0.9964, 0.4896, 0.966], ["O", 0.0324, 0.2971, 0.9188], ["Ga", 0.1503, 0.9773, 0.9499], ["O", 0.1835, 0.0156, 0.7064], ["Ga", 0.3239, 0.8, 0.9421], ["Ga", 0.0244, 0.4934, 0.851], ["O", 0.2621, 0.9429, 0.761], ["Ga", 0.841, 0.5413, 0.8101], ["O", 0.8876, 0.3916, 0.8764], ["Ga", 0.4361, 0.976, 0.7463], ["O", 0.1667, 0.4377, 0.8466], ["Zn", 0.8367, 0.832, 0.6302], ["O", 0.6534, 0.6558, 0.6548], ["O", 0.604, 0.9449, 0.8616], ["O", 0.6556, 0.1509, 0.6488], ["Ga", 0.6811, 0.5064, 0.9501], ["O", 0.7625, 0.09, 0.8083], ["Zn", 0.492, 0.1727, 0.6328], ["Zn", 0.3154, 0.8267, 0.6313], ["O", 0.1653, 0.6341, 0.7502], ["Zn", 0.6367, 0.4882, 0.6804], ["Zn", 0.2283, 0.9748, 0.8893], ["Zn", 0.4838, 0.6574, 0.633], ["Ga", 0.1052, 0.2375, 0.85], ["Ga", 0.7741, 0.0062, 0.8424], ["O", 0.0844, 0.1925, 0.8124], ["O", 0.5118, 0.3555, 0.6508], ["Zn", 0.2593, 0.4855, 0.692], ["Ga", 0.2467, 0.2789, 0.7899], ["O", 0.4291, 0.1292, 0.8725], ["O", 0.8233, 0.1558, 0.606], ["Zn", 0.4296, 0.3907, 0.734], ["Zn", 0.5384, 0.7316, 0.74], ["Ga", 0.66, 0.0001, 0.9458], ["O", 0.5295, 0.8604, 0.657], ["O", 0.6692, 0.3456, 0.6068], ["Ga", 0.8582, 0.9564, 0.7308]]}, "definitions": "The barrier for holes is the channel's valence edge less the insulator's, and that for electrons is the insulator's conduction edge less the channel's. By our own rule, the glass's valence edge passes over one filled level for every 20 anions, which in oxides usually puts it 0.2 to 0.7 eV under the highest, and with nitrogen can put it further. Its conduction edge passes over up to as many empty levels that are spread over fewer than ten atoms.", "run_times": ["r²SCAN and HSE06 on the channel's crystal (8 atoms): 8 s on 16 vCPUs (Intel Xeon).", "melt, quench and vibrations of the glass with PET-MAD, 6 runs (135 atoms): 3,164 to 4,138 s each on 4 vCPUs (AMD EPYC).", "r²SCAN relaxation of the glass in the DFT code, 6 runs (135 atoms): 243 to 547 s each on 16 vCPUs (AMD EPYC, Intel Xeon).", "levels of the glass in the DFT code, once with HSE06 and twice with dielectric-dependent PBE0, 6 runs (135 atoms): 527 to 1,126 s each on 16 vCPUs (AMD EPYC, Intel Xeon).", "melt and quench of the insulator on the channel with PET-MAD, 10 runs (306 atoms): 838 to 2,071 s each on 16 vCPUs (AMD EPYC, Intel Xeon).", "r²SCAN relaxation of the stack in the DFT code, 10 runs (402 atoms): 218 to 411 s each on 16 vCPUs (AMD EPYC, Intel Xeon)."]}